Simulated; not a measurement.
{"formula": "Mg(BC4N4)2·2H2O", "space_group": "I-42d", "property": "electric field gradients and quadrupole couplings", "method": {"name": "r²SCAN+rVV10", "program": "dft", "known_error": "In our tests on 74 crystals, 83 quadrupole couplings of various elements lay typically 10% from the measured ones, and within 25% four times in five, though small ones can be far off."}, "notes": ["The gradients are for atoms at rest. Vzz is the tensor's principal value of largest size. A coupling is the size of eQVzz/h, for the isotope's tabulated quadrupole moment Q (Stone, IAEA, INDC(NDS)-0833, 2021). A site's number counts its element's sites in the structure's order.", "Our tests had no ²H, and no ¹⁴N in a molecule. Where water or a CH₃, NH₃ or NH₄ group turns, a measured coupling is an average, and can be far smaller.", "The remaining notes are on the crystal's structure and ground state.", "The gap in r²SCAN+rVV10 is typically 20 to 30% too narrow, by our tests."], "caution": "Some of these results are doubtful; see the notes after them.", "structure": {"cell": {"a": 12.265, "c": 9.107}, "sites": [["Mg", "4a", 0, 0, 0], ["B", "8d", 0.2882, 0.25, 0.125], ["C", "16e", 0.1395, 0.1976, 0.5], ["C", "16e", 0.1589, 0.7098, 0.3105], ["O", "8c", 0, 0, 0.2222], ["N", "16e", 0.0898, 0.1567, 0.408], ["N", "16e", 0.0962, 0.6471, 0.27], ["H", "16e", 0.0313, 0.0562, 0.2857]], "relaxed_in": "r²SCAN+rVV10", "starting_structure": "a measured one from the Crystallography Open Database"}, "values": {"sites": {"Mg": {"Vzz_1e21_V_per_m2": -1.32, "asymmetry": 0.0, "isotope": "25Mg", "quadrupole_coupling_size_MHz": 6.37, "highest_NQR_line_MHz": 1.91}, "B": {"Vzz_1e21_V_per_m2": 0.149, "asymmetry": 0.81, "Vzz_axis": "at 88° to its shortest bond (to C)", "isotope": "11B", "quadrupole_coupling_size_MHz": 0.146, "highest_NQR_line_MHz": 0.081}, "C1": {"Vzz_1e21_V_per_m2": -4.63, "asymmetry": 0.02}, "C2": {"Vzz_1e21_V_per_m2": -4.9, "asymmetry": 0.04}, "O": {"Vzz_1e21_V_per_m2": -13.8, "asymmetry": 0.71, "isotope": "17O", "quadrupole_coupling_size_MHz": 8.51, "highest_NQR_line_MHz": 2.36}, "N1": {"Vzz_1e21_V_per_m2": -8.47, "asymmetry": 0.03, "isotope": "14N", "quadrupole_coupling_size_MHz": 4.19, "highest_NQR_line_MHz": 3.17}, "N2": {"Vzz_1e21_V_per_m2": -7.61, "asymmetry": 0.03, "isotope": "14N", "quadrupole_coupling_size_MHz": 3.76, "highest_NQR_line_MHz": 2.85}, "H": {"Vzz_1e21_V_per_m2": 3.47, "asymmetry": 0.14, "isotope": "2H", "quadrupole_coupling_size_MHz": 0.24, "highest_NQR_line_MHz": 0.188}}}, "ground_state": {"method": "r²SCAN+rVV10", "program": "dft", "energy_above_hull_meV_per_atom": 460, "magnetic_order": "none"}, "notes_on_the_results": {"notes": ["By Löwdin's projections, B's p orbital along the axis of Vzz holds 0.79 electrons, and the two across it 0.81 each on average. These counts move charge from anions to cations, so they compare only between sites with like neighbours, and to about 0.03 electron. In our tests an imbalance of under 0.2 electron followed the gradient poorly.", "Where the asymmetry is near 1, Vzz's sign and axis say little."]}, "run_times": {"this_property": ["r²SCAN+rVV10 single point with electric field gradients (50 atoms, 4×4×4 k-mesh): 14 s on 16 vCPUs (AMD EPYC).", "r²SCAN+rVV10 single point (50 atoms, 4×4×4 k-mesh): 37 s on 16 vCPUs (Intel Xeon).", "Together these used 14 vCPU-minutes."]}}